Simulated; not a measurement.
{"material": "amorphous ZrO₂", "defect": "P in place of Zr", "method": "These results are calculated by density functional theory, in the hybrid HSE06 unless a key names another functional. The film is modelled by 6 periodic cells, with no surface, which were chosen from 12 for a low energy and a wide gap. First the learned potential PET-MAD-S 1.6 quenched them from the melt at about 70 K/ps, with springs to keep hot anions from pairing. r²SCAN then aged each by keeping whichever of over 100 local disturbances lowered it, and r²SCAN+rVV10 relaxed it to zero stress. Plain r²SCAN then relaxed its atoms once more. Each site is a random Zr atom of a cell. The film only relaxes about the defect, and isn't melted or annealed with it, so an impurity that was there during growth may be bonded otherwise. Our plane-wave PAW DFT code relaxed each charge at fixed volume and spin, first in r²SCAN (500 eV) from distorted starts and from the neighbouring charges' structures, and then in HSE06 (450 eV) from the best of those, at Γ. Spin–orbit coupling and zero-point motion are left out. Charged cells have Kumagai and Oba's correction, and vertical levels that of Gake et al., both in our own code, with the film's dielectric constants from perturbation theory in r²SCAN, at Γ in one to three of its cells.", "known_error": "In our tests, mostly on vacancies, H and main-group guests in oxides and nitrides, a site's thermodynamic level in HSE06 moved by 0.05 eV in VASP at the same structures (root mean square), by 0.2 in a cell four times as large, and by 0.2 with 60% more starts, which moved a mean of six sites by 0.1. Most hardly moved, and a few by 1 eV or more. Those starts moved HSE06's vertical levels by 0.4 eV, and formation energies in both HSE06 and r²SCAN by 0.2, apart from two sites in Si₃N₄. Where we compared them, HSE06's gaps of such cells lay from about 1.5 eV under measured ones (SiO₂ and AlN) to about 1 over (Nb₂O₅), so whether a level near an edge is in a real film's gap isn't settled.", "check_against_measurements": "In HSE06, eleven vertical levels in amorphous oxides were 0.9 eV from measured absorption, photoemission and detrapping energies (root mean square), which misses our bar of 0.6, though an absorption also has the attraction that these leave out. The error in a change was 1.2 eV, against 2.1 for predicting none. HSE06's thermodynamic levels in two silicate glasses failed against redox potentials in melts: under 80% of pairs were in order, and changes were worse than predicting none. A melt compensates each charge and these cells don't, and the errors follow the defect's charge, by about 1 eV for each unit.", "definitions": "A level is the Fermi level at which two relaxed charges are equal in energy, whatever barrier lies between them. A vertical level keeps the atoms of its first charge, and has no attraction between electron and hole. Each method's edges are its own highest filled and lowest empty levels of the same cell with nothing added. They can be tail states, and they and the film's own traps can lie on the miscoordinated atoms that a fast quench leaves. U is the level at which a charge gains an electron less that at which it loses one. It is given only at sites where every carrier is on or beside the defect, and the spin on the P changes in both steps with no bond between anions made or broken, so its mean needn't be the difference of the mean levels. A carrier counts as spread if under about half of it lies in a sphere of 15 atoms' volume. So small a cell can't hold a shallow, hydrogen-like state. A state with no unpaired electron is spin-restricted. Each method has its own state of each charge, which is the lowest that it found, except that one with a spread carrier has to be 0.7 eV lower to count, and one with a carrier trapped elsewhere 0.5 eV. Charges that weren't tried can be lower, as the film itself can trap further carriers. A bond is any contact within 0.45 Å of the covalent radii's sum that no third atom bridges at over 80°. Formation energies have the Fermi level at the method's own valence edge, and exchange atoms with black P and ω-Zr. They leave out what the glass itself gained, where undoing the defect shows a gain. If the P held all the change, its formal valence would be the charge plus 4. An atom's spin or share is that in its Voronoi cell.", "charges_tried": ["+1", "0", "−1"], "site": "2 of 6", "place_angstrom": [10.01, 8.99, 7.95], "bonds_of_the_Zr_that_was_there_in_r2scan": "O at 2.04, O at 2.05, O at 2.06, O at 2.12, O at 2.19, O at 2.31 Å", "the_host_cells_atoms_by_number_of_bonds_in_r2scan": {"O": {"2": 3, "3": 43, "4": 26}, "Zr": {"5": 1, "6": 15, "7": 16, "8": 4}}, "structure_before_relaxing_made_from_the_r2scan_host": {"lattice_angstrom": [[10.861, 0.151, -0.11], [0.15, 10.76, 0.045], [-0.113, 0.045, 11.464]], "positions_angstrom": {"O1": [0.73, 4.31, 7.29], "O2": [6.19, 6.11, 2.67], "O3": [8.78, 1.59, 7.95], "O4": [4.35, 8.71, 2.46], "O5": [4.2, 3.57, 3.59], "O6": [9.13, 3.8, 9.23], "O7": [7.6, 9.47, 9.8], "O8": [1.07, 7.69, 3.89], "O9": [5.86, 8.81, 6.15], "O10": [7.68, 1.45, 10.52], "O11": [7.83, 4.8, 4.19], "O12": [6.76, 4.52, 10.33], "O13": [4.13, 9.44, 11.27], "O14": [4.54, 1.29, 11.32], "O15": [1.92, 7.58, 10.97], "O16": [0.41, 2.26, 9.18], "O17": [2.06, 2.89, 0.31], "O18": [6.11, 3.83, 1.19], "O19": [1.89, 5.22, 5.14], "O20": [6.24, 3.5, 5.52], "O21": [0.19, 0.56, 0.43], "O22": [4.6, 7.07, 7.99], "O23": [7.41, 7.14, 4.8], "O24": [0.77, 10.2, 3.79], "O25": [3.66, 10.44, 4.67], "O26": [0.07, 10.2, 6.84], "O27": [3.08, 10.4, 7.68], "O28": [3.69, 4.33, 6.91], "O29": [3.76, 1.9, 5.94], "O30": [10.2, -0.07, 9.42], "O31": [2.92, 2.02, 8.66], "O32": [1.68, 2.32, 4.25], "O33": [6.6, 6.89, 9.81], "O34": [0.8, 1.76, 6.66], "O35": [5.22, 6.02, 5.3], "O36": [10.17, 5.62, 4.28], "O37": [10.24, 1.79, 2.98], "O38": [8.07, 9.63, 7.39], "O39": [2.84, 6.3, 2.16], "O40": [9.06, 10.29, 1.9], "O41": [8.75, 6.04, 10.92], "O42": [6.71, 9.46, 3.83], "O43": [2.85, 5.44, 9.22], "O44": [2.15, 10.86, 10.16], "O45": [7.63, 2.49, 3.04], "O46": [9.8, 7.99, 6.16], "O47": [0.65, 5.04, 10.47], "O48": [8.58, 4.92, 1.79], "O49": [0.96, 8.74, 9.03], "O50": [7.55, 6.92, 7.42], "O51": [1.6, 6.89, 7.17], "O52": [6.26, 4.65, 7.89], "O53": [5.37, 1.07, 2.92], "O54": [9.03, 4.99, 6.86], "O55": [10.57, 6.73, 1.85], "O56": [10.1, 6.87, 8.51], "O57": [10.09, 3.06, 0.39], "O58": [6.09, 0.96, 6.67], "O59": [9.24, 8.35, 3.64], "O60": [0.41, 4.04, 2.4], "O61": [6.71, 10.44, 1.16], "O62": [7.72, 7.58, 1.28], "O63": [10.16, 8.82, 0.2], "O64": [8.83, 10.87, 4.72], "O65": [4.8, 6.33, 11.43], "O66": [9.67, 2.81, 5.3], "O67": [4.3, 3.73, 10.22], "O68": [3.55, 7.81, 4.91], "O69": [1.77, 8.99, 1.58], "O70": [2.76, 0.76, 2.15], "O71": [5.67, 1.89, 8.96], "O72": [5.43, 10.08, 8.53], "Zr73": [6.92, 5.76, 0.53], "Zr74": [5.48, 7.71, 4.08], "Zr75": [2.1, 3.29, 6.04], "Zr76": [3.45, 6.35, 6.39], "Zr77": [9.7, 1.86, 10.3], "Zr78": [2.2, 3.52, 9.95], "Zr79": [5.98, 2.73, 10.94], "Zr80": [4.66, 10.47, 6.44], "Zr81": [8.51, 6.56, 3.11], "Zr82": [-0.11, 6.03, 6.3], "Zr83": [7.44, 0.43, 2.96], "Zr84": [0.94, 1.93, 1.68], "Zr85": [8.24, 5.58, 8.99], "Zr86": [4.92, 5.52, 9.45], "Zr87": [8.14, 9.26, 0.3], "Zr88": [8.09, 9.03, 5.37], "Zr89": [9.41, 3.56, 3.41], "Zr90": [4.7, 10.61, 1.38], "Zr91": [6.38, 8.25, 8.31], "Zr92": [7.22, 0.53, 8.55], "Zr93": [1.25, 6.65, 9.27], "Zr94": [5.25, 2.88, 7.09], "Zr95": [7.05, 5.39, 6.02], "Zr96": [2.51, 9.1, 3.61], "Zr97": [10.63, 8.91, 2.32], "Zr98": [10.33, 5.08, 0.46], "Zr99": [10.6, 0.93, 4.9], "Zr100": [3.9, 0.38, 9.58], "Zr101": [9.94, 3.18, 7.4], "Zr102": [0.9, 9.53, 11.03], "Zr103": [3.56, 7.54, 0.77], "Zr104": [1.12, 0.43, 8.23], "Zr105": [6.09, 3.96, 3.24], "Zr106": [1.28, 5.77, 3.23], "Zr107": [3.61, 1.68, 3.81], "P108": [10.01, 8.99, 7.95]}}, "gap_in_hse06_ev": 5.35, "gap_in_r2scan_ev": 4.2, "levels": [{"charges": "+1/0", "above_valence_edge_in_hse06_ev": 4.94, "below_conduction_edge_in_hse06_ev": 0.41, "above_valence_edge_in_r2scan_ev": 4.01}, {"charges": "0/−1", "above_valence_edge_in_hse06_ev": 3.09, "below_conduction_edge_in_hse06_ev": 2.26, "above_valence_edge_in_r2scan_ev": 2.41}, {"charges": "+1/−1", "above_valence_edge_in_hse06_ev": 4.02, "below_conduction_edge_in_hse06_ev": 1.33, "above_valence_edge_in_r2scan_ev": 3.21}], "vertical_levels": [{"from_charge": "0", "to_charge": "+1", "above_valence_edge_in_hse06_ev": 1.22, "below_conduction_edge_in_hse06_ev": 4.13}, {"from_charge": "0", "to_charge": "−1", "above_valence_edge_in_hse06_ev": 4.83, "below_conduction_edge_in_hse06_ev": 0.52}, {"from_charge": "−1", "to_charge": "0", "above_valence_edge_in_hse06_ev": 1.34, "below_conduction_edge_in_hse06_ev": 4.01}], "u_by_charge_in_hse06_ev": {"0": -1.85}, "states_in_hse06": [{"charge": "+1", "unpaired_electrons": 0, "lowest_of_the_charges_tried_at_fermi_levels": "below 4.02 eV", "formation_energy_in_r2scan_ev": 1.9, "correction_included_in_hse06_ev": -0.09, "bonds_of_the_added_P": "O at 1.52, O at 1.54, O at 1.56, O at 1.57 Å", "unpaired_electrons_tried_in_either_method": [0], "starts": {"HSE06": 1, "r²SCAN": 9}, "largest_force_ev_per_angstrom": 0.027, "relaxed_positions_of_atoms_that_moved_over_0.15_angstrom": {"O1": [0.7, 4.2, 7.03], "O9": [6.06, 8.89, 6.27], "O15": [1.82, 7.82, 10.7], "O16": [0.44, 2.47, 9.15], "O19": [2.03, 5.24, 5.05], "O21": [0.29, 0.58, 0.56], "O30": [10.44, 0.25, 9.51], "O31": [2.86, 1.92, 8.94], "O32": [1.74, 2.3, 4.11], "O38": [8.62, 9.64, 7.46], "O39": [2.65, 6.27, 1.93], "O44": [2.22, 10.45, 9.99], "O46": [9.99, 8.13, 6.29], "O47": [0.7, 5.09, 10.62], "O49": [-0.05, 8.54, 8.78], "O54": [8.91, 4.84, 6.79], "O56": [10.18, 6.22, 8.37], "Zr75": [2.14, 3.3, 5.89], "Zr82": [-0.15, 5.94, 6.42], "Zr93": [1.1, 6.6, 9.25], "Zr100": [3.94, 0.23, 9.63], "Zr102": [0.71, 9.66, 11.04], "Zr103": [3.39, 7.58, 0.65], "Zr104": [1.21, 0.66, 8.34], "P108": [10.13, 9.2, 7.42]}}, {"charge": "0", "unpaired_electrons": 1, "carriers": "on or beside the defect", "formation_energy_in_r2scan_ev": 5.91, "bonds_of_the_added_P": "O at 1.55, O at 1.55, O at 1.57 Å", "atoms_with_most_spin": [{"atom": "P108", "spin": 0.54}, {"atom": "O38", "spin": 0.12, "from_the_added_atom_angstrom": 2.5, "bonds": "Zr at 2.03, Zr at 2.09, Zr at 2.20 Å"}, {"atom": "O49", "spin": 0.11, "from_the_added_atom_angstrom": 1.6, "bonds": "P at 1.55, Zr at 2.18, Zr at 2.53 Å"}], "other_minima": [{"uncorrected_energy_over_this_in_hse06_ev": 0.09, "unpaired_electrons": 1}], "unpaired_electrons_tried_in_either_method": [1], "starts": {"HSE06": 2, "r²SCAN": 17}, "largest_force_ev_per_angstrom": 0.007, "relaxed_positions_of_atoms_that_moved_over_0.15_angstrom": {"O1": [0.68, 4.24, 7.07], "O15": [1.91, 7.79, 10.75], "O16": [0.45, 2.44, 9.18], "O19": [2.03, 5.2, 5.03], "O30": [10.44, 0.19, 9.5], "O31": [2.9, 1.96, 8.86], "O38": [7.88, 9.62, 7.34], "O39": [2.68, 6.3, 1.98], "O44": [2.24, 10.63, 10.11], "O46": [9.99, 8.19, 6.44], "O47": [0.74, 5.08, 10.63], "O49": [0.52, 8.59, 8.75], "O51": [1.6, 6.74, 7.19], "O54": [8.92, 4.85, 6.83], "O56": [10.18, 6.34, 8.43], "Zr78": [2.26, 3.54, 10.09], "Zr82": [-0.19, 5.96, 6.45], "Zr102": [0.78, 9.63, 11.04], "Zr104": [1.22, 0.65, 8.35], "P108": [10.34, 9.21, 7.58]}}, {"charge": "−1", "unpaired_electrons": 0, "carriers": "on or beside the defect", "lowest_of_the_charges_tried_at_fermi_levels": "above 4.02 eV", "formation_energy_in_r2scan_ev": 8.32, "correction_included_in_hse06_ev": 0.23, "bonds_of_the_added_P": "O at 1.61, O at 1.61, O at 1.65 Å", "unpaired_electrons_tried_in_either_method": [0, 2], "starts": {"HSE06": 1, "r²SCAN": 28}, "largest_force_ev_per_angstrom": 0.038, "relaxed_positions_of_atoms_that_moved_over_0.15_angstrom": {"O1": [0.67, 4.22, 7.13], "O9": [5.53, 8.67, 6.16], "O15": [1.86, 7.84, 10.73], "O19": [2.07, 5.11, 4.99], "O26": [0.18, 10.3, 6.66], "O30": [10.38, 0.08, 9.55], "O38": [7.8, 9.58, 7.29], "O39": [2.66, 6.28, 1.93], "O42": [6.81, 9.5, 4.03], "O44": [2.21, 10.71, 10.12], "O46": [10.27, 8.14, 6.23], "O49": [0.91, 8.73, 8.33], "O51": [1.6, 6.58, 7.17], "O54": [8.91, 4.81, 6.85], "O56": [10.15, 6.42, 8.43], "O68": [3.51, 7.66, 4.74], "Zr82": [-0.28, 5.9, 6.47], "Zr88": [8.34, 9.08, 5.43], "Zr99": [10.72, 1.04, 4.8], "Zr102": [0.8, 9.68, 11.09], "Zr103": [3.44, 7.6, 0.68], "P108": [11.65, 8.96, 6.62]}}]}